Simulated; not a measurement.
{"formula": "SrTiO3", "space_group": "Pm-3m", "property": "Seebeck coefficient against doping and temperature", "of": {"carriers": "electrons"}, "method": {"name": "Boltzmann equation at a constant relaxation time, on HSE06's bands with spin–orbit coupling, as our own script fitted them to its levels and r²SCAN's", "program": "The DFT code and BoltzTraP2 26.3.1", "known_error": "In our only tests with gaps over 1 eV in r²SCAN, on three oxides and TiCoSb, whose gaps reach 2.2 eV, it fell short of all 14 measured coefficients, typically by a third."}, "notes": ["BoltzTraP2 interpolated the bands from 165 k-points that symmetry leaves distinct, and misses further points near the edges by about 1 meV.", "Each mass is that of one parabolic band with as many electrons and the same conductivity or Seebeck coefficient.", "While one sign of carrier conducts, the coefficient depends on how the relaxation time changes with energy, and not on its length. The second set of values has scattering in proportion to the density of states, which in doped crystals missed measurements by more, nearly always falling short, and sometimes had the wrong sign.", "Doping only moves the Fermi level in the static crystal's bands, which is crude at 10²¹ per cm³. Phonon drag and polarons are left out, and whether the crystal can be so doped or so heated isn't calculated.", "The remaining notes are on the crystal's structure and ground state.", "The gap in r²SCAN is typically 20 to 30% too narrow, by our tests."], "caution": "Some of these results are doubtful; see the notes after them.", "values": {"net_doping_per_cm3": [1e+18, 1e+19, 1e+20, 1e+21], "seebeck_coefficient_microvolt_per_K": {"300 K": [-589, -392, -206, -73], "600 K": [-691, -494, -299, -128], "900 K": [-746, -548, -351, -166]}, "seebeck_coefficient_with_scattering_by_density_of_states_microvolt_per_K": {"300 K": [-515, -321, -148, -39], "600 K": [-625, -427, -236, -89], "900 K": [-688, -490, -296, -128]}, "conductivity_over_relaxation_time_1e18_per_ohm_m_s": {"300 K": [0.042, 0.42, 4.2, 41], "600 K": [0.041, 0.41, 4.1, 40], "900 K": [0.04, 0.4, 4.0, 38]}, "fermi_level_above_the_conduction_band_bottom_eV": {"300 K": [-0.1, -0.04, 0.03, 0.16], "600 K": [-0.27, -0.15, -0.03, 0.15], "900 K": [-0.47, -0.29, -0.1, 0.12]}, "conductivity_mass_in_electron_masses": {"300 K": [0.67, 0.67, 0.67, 0.69], "600 K": [0.69, 0.69, 0.69, 0.71], "900 K": [0.71, 0.71, 0.71, 0.74]}, "seebeck_mass_in_electron_masses": {"300 K": [2.1, 2.1, 2.2, 2.5], "600 K": [2.3, 2.3, 2.3, 2.4], "900 K": [2.4, 2.4, 2.4, 2.4]}, "highest_power_factor_over_relaxation_time_1e10_W_per_m_K2_s": {"300 K": 22, "600 K": 65, "900 K": 110}, "doping_at_that_power_factor_per_cm3": {"300 K": 6e+20, "600 K": 9e+20, "900 K": 1e+21}, "seebeck_coefficient_at_that_power_factor_microvolt_per_K": {"300 K": -98, "600 K": -135, "900 K": -166}, "with_a_coefficient_of_at_least_100_microvolt_per_K": {"highest_power_factor_over_relaxation_time_1e10_W_per_m_K2_s": {"300 K": 22}, "doping_at_that_power_factor_per_cm3": {"300 K": 5e+20}, "seebeck_coefficient_at_that_power_factor_microvolt_per_K": {"300 K": -104}}, "gap_of_these_bands_eV": 3.32}, "structure": {"cell": {"a": 3.907}, "sites": [["Sr", "1a", 0, 0, 0], ["Ti", "1b", 0.5, 0.5, 0.5], ["O", "3c", 0, 0.5, 0.5]], "relaxed_in": "r²SCAN", "starting_structure": "a measured one from the Crystallography Open Database"}, "ground_state": {"method": "r²SCAN", "program": "dft", "energy_above_hull_meV_per_atom": 0, "magnetic_order": "none"}, "notes_on_the_results": {"notes": ["The bands are r²SCAN's, corrected by a fit to HSE06's own levels at 58 k-points. Near the edges the fit misses a point that is left out of it by about 1 meV, on average.", "The bands have a gap of 3.32 eV, against a gap of 2.24 eV in r²SCAN with spin–orbit coupling.", "Within 0.3 eV of their bottom, the conduction bands have minima at Γ (one valley, shared by 2 bands) and at Γ (one valley, 0.03 eV higher).", "The highest power factor is sought among the dopings of 10¹⁷ to 10²¹ per cm³ that give the coefficient the carriers' own sign, and leave the Fermi level within 0.5 eV of the gap. At 900 K it is still rising at one of those limits. At 300 K its coefficient is under 100 μV/K in size, so the carriers' own conduction of heat would leave a poor thermoelectric."]}, "run_times": {"this_property": ["r²SCAN+SOC single point with band energies, 5 runs (5 atoms, 128 k-points): from 7 s (bands at 2 k-points) to 37 s (bands at 124 k-points) on 4 vCPUs, summing to 95 s.", "Gaussian-process model of a hybrid's correction to the bands, 3 runs: 1 to 2 s each on 4 vCPUs (AMD EPYC), summing to 5 s.", "HSE06+SOC single point with band energies, 2 runs (5 atoms, 5×5×5 k-mesh, light settings): 2.8 min (bands at 20 k-points) and 3.5 min (bands at 28 k-points) on 16 vCPUs.", "BoltzTraP2, band interpolation and Boltzmann transport (5 atoms, 7 bands, 165 irreducible k-points): 6 s on 4 vCPUs (AMD EPYC).", "BoltzTraP2, band interpolation and search for valleys (5 atoms, 7 bands, 165 irreducible k-points): 3 s on 4 vCPUs (AMD EPYC).", "Together these used 1.8 vCPU-hours."]}}